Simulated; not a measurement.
{"formula": "TiBrCl2", "space_group": "Amm2", "property": "Bader charges", "method": {"name": "r²SCAN+U+rVV10 (U = 1.4 eV on Ti), with Bader's analysis of the density", "program": "our DFT code", "known_error": "In our tests on over 100 crystals, our DFT code's and VASP's mean charges of an element differed by 0.01 e in the median, and by about 0.3 e at most, in perchlorates, where our DFT code's match a calculation with all the electrons."}, "notes": ["A Bader charge is not an oxidation state: in a salt it's usually smaller, and in an alloy it also counts how the atoms share the space.", "Our own script averages the atoms' charges, and gives any maximum of the density on a bond between two like atoms of a non-metal or metalloid to those atoms.", "The remaining notes are on the crystal's structure and ground state.", "In our tests on five chlorides and bromides, the gap in r²SCAN with a U was up to 1.5 eV too narrow.", "r²SCAN+U+rVV10 can choose the wrong magnetic order, or give one to a crystal that really has none.", "A U can give moments to a compound with one d electron that really has none, as it does the metal SrVO₃, and VO₂, whose ions really pair."], "structure": {"cell": {"a": 5.979, "b": 11.156, "c": 6.292}, "sites": [["Ti", "4c", 0.2531, 0, 0], ["Br", "4d", 0, 0.1608, 0.1679], ["Cl", "2a", 0, 0, 0.6976], ["Cl", "2b", 0.5, 0, 0.3057], ["Cl", "4e", 0.5, 0.1492, 0.8431]], "relaxed_in": "r²SCAN+U+rVV10 (U = 1.4 eV on Ti)", "starting_structure": "a calculated one from the Open Quantum Materials Database"}, "values": {"mean_charges_e": {"Ti": 1.85, "Br": -0.57, "Cl": -0.64}, "mean_basin_volumes_Å3": {"Ti": 9.4, "Br": 34.5, "Cl": 30.3}}, "ground_state": {"method": "r²SCAN+U+rVV10", "program": "our DFT code", "energy_above_hull_meV_per_atom": 31, "magnetic_order": "antiferromagnetic"}, "run_times": {"this_property": ["Our DFT code, r²SCAN+U+rVV10 single point with Bader charges (8 atoms, 200 k-points, spin-polarised): 38 s on 16 vCPUs (AMD EPYC)."]}}